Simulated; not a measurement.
{"formula": "Na3CeTh2Te6", "space_group": "C2/m", "property": "orbital make-up of the electronic states", "method": {"name": "r²SCAN+rVV10, with Löwdin's projections of the states", "program": "our DFT code", "known_error": "In our tests on 61 crystals, our DFT code and VASP agreed within 0.05 eV on a centre and 1 point on a share nine times in ten, but another choice of orbitals often changes a share by 10 to 60% of itself, and typically moves a centre by 0.1 eV, or by 0.3 for an early metal's d and 0.7 for a metal's p."}, "notes": ["Our DFT code projects the states on free atoms' orbitals, made orthogonal by Löwdin's method, and our own script averages over energy, so counts and shares are approximate.", "A shell's centre is the mean energy of the middle 80% of its filled states, over all its element's atoms, and its marks are the means around their 10% and 90% points. Its count includes its share of the bonds, so a formally empty shell has one too.", "Energies are from the Fermi level, and states are counted down to −12 eV, or −17 for Ce 5d, Th 6d, Te 5s and Te 5p. A shell may have gaps between its marks, so its centre is a mean and needn't be a level. Weight in a distant band can pull a mark far out, and the centre too.", "Densities of states are of both spins, and are converged to about 5%, except beside narrow peaks and in dips. Those at the Fermi level are averaged over about 0.1 eV, so beside a steep edge they take in its tail.", "The rest of the states lies in shells that aren't named, such as most elements' outer s, or in no orbital, as between the atoms. Most metals' empty p shells aren't projected on, so their neighbours' counts and shares take in part of that weight.", "The d shells of Ce and Th are wide enough to take in part of the neighbours' states, so their weight in the filled states and at the Fermi level can be too high.", "The f shell of Th is empty in the free atom, so its count is mixed in from other states, and its weight in the filled states and at the Fermi level depends much on the projection.", "The remaining notes are on the crystal's structure and ground state.", "r²SCAN leaves the 4f electron of trivalent Ce at the Fermi level, which can make an insulator a metal. A partly filled 4f shell has several states in r²SCAN, and a calculation can end in one that is up to 0.1 eV per atom above the lowest.", "r²SCAN+rVV10 can give a metal moments that are too large, or that the real one lacks, and can choose the wrong order."], "structure": {"cell": {"a": 7.687, "b": 13.359, "c": 8.007, "beta": 108.77}, "sites": [["Na", "2a", 0, 0, 0], ["Na", "4g", 0, 0.335, 0], ["Ce", "2d", 0, 0.5, 0.5], ["Th", "4h", 0, 0.1662, 0.5], ["Te", "4i", 0.2449, 0, 0.7489], ["Te", "8j", 0.2517, 0.3305, 0.7481]], "relaxed_in": "r²SCAN+rVV10", "starting_structure": "a calculated one from the Alexandria database"}, "values": {"filled_shells": {"Ce 5d": {"electrons_per_atom": 2.0, "centre_eV": null, "lower_mark_eV": null, "upper_mark_eV": -0.2}, "Ce 4f": {"electrons_per_atom": 1.3, "centre_eV": -0.79, "lower_mark_eV": -2.0, "upper_mark_eV": -0.3}, "Th 6d": {"electrons_per_atom": 2.6, "centre_eV": null, "lower_mark_eV": null, "upper_mark_eV": -0.2}, "Th 5f": {"electrons_per_atom": 0.5, "centre_eV": -2.74, "lower_mark_eV": -5.0, "upper_mark_eV": -0.6}, "Te 5s": {"electrons_per_atom": 1.7, "centre_eV": -11.88, "lower_mark_eV": -12.2, "upper_mark_eV": -11.2}, "Te 5p": {"electrons_per_atom": 4.6, "centre_eV": -3.51, "lower_mark_eV": -4.7, "upper_mark_eV": -2.6}}, "states_at_the_fermi_level_per_eV_per_atom": 0.71, "mean_states_per_eV_per_atom_in_ranges_from_the_fermi_level": {"−1.5 to 0 eV": 0.17, "−0.3 to 0 eV": 0.41, "0 to 0.3 eV": 1.03, "0 to 1.5 eV": 2.17}, "shares_at_the_fermi_level_percent": {"Th 6d": 40, "Ce 4f": 23, "Ce 5d": 14, "Th 5f": 10, "Te 5p": 7, "the rest": 6}, "states_at_the_fermi_level_per_eV_per_atom_of_its_element": {"Ce 5d": 1.15, "Ce 4f": 1.93, "Th 6d": 1.69, "Th 5f": 0.42, "Te 5s": 0.005, "Te 5p": 0.11}}, "ground_state": {"method": "r²SCAN+rVV10", "program": "our DFT code", "energy_above_hull_meV_per_atom": 35, "magnetic_order": "antiferromagnetic"}, "notes_on_the_results": {"notes": ["Part of Ce 5d lies far down, among the s bands, which pull its lower mark down to −9.3 eV, and can pull its centre too, which comes out at −3.43 eV, so neither is given as a value.", "Part of Th 6d lies far down, among the s bands, which pull its lower mark down to −9.5 eV, and can pull its centre too, which comes out at −3.65 eV, so neither is given as a value.", "Within 1.5 eV of the Fermi level the density of states, per eV and atom and averaged over about 0.1 eV, is highest (4.89) at +1.25 eV. It stays above half of that from +0.98 to +1.48 eV. Unaveraged, it is under 0.002, as in a gap or a very light band, from about −2.13 to −0.83 eV.", "These states are calculated without spin–orbit coupling, which would split Ce 4f, Te 5p, Th 5f and Th 6d."]}, "run_times": {"this_property": ["Our DFT code, r²SCAN+rVV10 single point with density of states (24 atoms, 108 k-points, 500-point k-mesh for the density of states, spin-polarised): 11 min on 32 vCPUs (Intel Xeon)."]}}